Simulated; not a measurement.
{"formula": "MgInGaO4", "space_group": "R3m", "property": "second-order optical susceptibility", "method": {"name": "r²SCAN perturbation theory to third order, for the electrons at low frequency with the ions held", "program": "The DFT code, with our own scripts for the figures over directions", "known_error": "In our tests on 17 crystals with gaps over 1.5 eV in r²SCAN, a main entry was typically 15% from the one measured with infrared light and at worst 3 times it, in NaNO₂, and small entries were far rougher."}, "notes": ["The response has local fields but no excitons, and keeps r²SCAN's own gap, which is about 2.8 eV on its k-mesh, though a mesh can miss the band edges.", "d is half of χ⁽²⁾, in Voigt's notation with x along a and z along c. Symmetry, and Kleinman's at low frequency, gives the entries that aren't listed, and all change sign in the inverted crystal.", "A powder's d is Kurtz and Perry's root mean square over orientations, which ignores phase matching. The largest d is a size, without its sign.", "Miller's ratio is the powder's d over the cube of the mean linear susceptibility.", "The remaining notes are on the crystal's structure and ground state.", "The gap in r²SCAN is typically 20 to 30% too narrow, by our tests."], "structure": {"cell": {"a": 3.337, "c": 25.276}, "sites": [["Mg", "3a", 0, 0, 0], ["In", "3a", 0, 0, 0.2136], ["Ga", "3a", 0, 0, 0.4279], ["O", "3a", 0, 0, 0.0917], ["O", "3a", 0, 0, 0.3507], ["O", "3a", 0, 0, 0.504], ["O", "3a", 0, 0, 0.9212]], "relaxed_in": "r²SCAN", "starting_structure": "a calculated one, made by putting other elements into a structure from the Materials Project or the Crystallography Open Database and relaxing it with the learned potential PET-OMat"}, "values": {"powder_d_pm_per_V": 1.13, "largest_d_with_pump_and_harmonic_polarised_alike_pm_per_V": 1.39, "light_polarised_for_that_d": "at θ = 61° from z and φ = −30° from x", "d_pm_per_V": {"d31": -1.18, "d33": 1.06, "d22": -0.28}, "refractive_indices_for_light_polarised": {"across c": 1.936, "along c": 1.88}, "miller_ratio_pm_per_V": 0.059}, "ground_state": {"method": "r²SCAN", "program": "dft", "energy_above_hull_meV_per_atom": 30, "magnetic_order": "none"}, "run_times": {"this_property": ["r²SCAN DFPT Raman tensors and χ⁽²⁾ with their ground state (7 atoms, 121 k-points, 392-point k-mesh for the density and further k-points of its own for the field's response): 97 s on 16 vCPUs (Intel Xeon)."]}}